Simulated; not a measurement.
{"formula": "BiSbTe3", "space_group": "R3m", "property": "point defect", "of": {"defect": "Sn on Sb's site"}, "method": {"name": "r²SCAN+rVV10 supercell at one k-point, searched from several starting structures in PBEsol, corrected for its size, and set against HSE06's band edges", "program": "VASP 6.6.1, with our DFT code for the band edges and the permittivity, and pydefect 0.10.1 for the correction", "known_error": "Twenty donors' levels were 0.15 eV from measured ones on average, but the seven deeper than 0.1 eV were 0.4 off and the worst 1.4; formation energies were 0.5 eV off for Schottky and Frenkel pairs, nearly all in halides, and a like calculation of neutral oxygen vacancies was 0.8 eV off."}, "notes": ["Only the nearest neighbours are listed, so longer bonds may be left out.", "The remaining notes are on the crystal's structure and ground state.", "Without spin–orbit coupling, the gap in r²SCAN+rVV10 of a compound of Pb, Bi or Po can be far wider than the real one, as it is in PbTe and Bi₂Te₃.", "With spin–orbit coupling a gap in r²SCAN+rVV10 is usually too narrow, so it needn't be nearer the real one than the gap without."], "caution": "Some of these results are doubtful; see the notes after them.", "values": {"host_band_gap_eV": 0.64, "stable_charges": [0, -1], "transition_levels": [{"charges": "0/-1", "above_valence_band_eV": 0.0, "below_conduction_band_eV": 0.64, "kind": "shallow acceptor"}], "formation_energy_with_fermi_level_at_valence_band_top_eV": {"0": 0.24, "-1": 0.24}, "formation_energy_with_fermi_level_in_mid_gap_eV": -0.08, "growth_for_these_energies": {"favours_the_defect": "most", "chemical_potentials_from_elements_at_0_K_eV": {"Sn": -0.63, "Sb": -0.33}, "in_equilibrium_with": ["elemental Te", "solid BiSb₃Te₆ from the Materials Project", "solid Bi₆SnTe₁₀ (structure by analogy)"]}}, "structure": {"cell": {"a": 4.338, "c": 31.251}, "sites": [["Bi", "3a", 0, 0, 0], ["Sb", "3a", 0, 0, 0.2046], ["Te", "3a", 0, 0, 0.3893], ["Te", "3a", 0, 0, 0.6006], ["Te", "3a", 0, 0, 0.8181]], "relaxed_in": "r²SCAN+rVV10", "starting_structure": "a calculated one from the Materials Project"}, "ground_state": {"method": "r²SCAN+rVV10", "program": "our DFT code", "energy_above_hull_meV_per_atom": 2, "magnetic_order": "none"}, "notes_on_the_results": {"notes": ["Charges from +1 to −1 were calculated, in a supercell of 50 atoms whose images lie 11.5 Å apart. There, at one mean-value k-point, away from Γ, VASP relaxed six defect structures with PBEsol, and then, with r²SCAN+rVV10, the best at each charge that the defect held. A relaxation stops, often at its first step in the second functional, once it is predicted to gain under 4 meV more in the first or 8 meV in the second, and that gain is counted. One that runs out of steps may have up to 50 meV left. The size correction (after Kumagai and Oba) uses a static permittivity of 23 to 150 by axis, from our DFT code's perturbation theory with r²SCAN. That functional gives this crystal a direct gap of only 0.51 eV, so the permittivity is a rough one, from a coarse k-mesh that avoids the points of high symmetry.", "Aligned by the mean electrostatic potential, HSE06's valence-band top lies 0.14 eV below r²SCAN+rVV10's, and its conduction-band bottom 0.03 eV above r²SCAN+rVV10's, whose gap is 0.47 eV with the supercell's settings. Spin–orbit coupling is left out, and may narrow that gap by up to about 1 eV. Unless it is said below, a deep level stays put while those edges move, so its depth changes by that edge's shift.", "The level (0/−1) is shallow: no deeper state of its hole was found by a search that began in PBEsol, and a hydrogen-like model with a calculated band mass of 0.19 free-electron masses binds it by under 0.01 eV.", "At a charge of −1, it has 6 Te at 3.06 to 3.22 Å, where Sb had 6 Te at 3.01 to 3.18 Å.", "These energies put the crystal 2 meV per atom above its competing phases of other formulas, which is within the functional's error, so it is taken as level with them, which narrows the chemical potentials' range or fixes them.", "With the Fermi level less than 0.41 eV below the conduction-band bottom its energy is below zero, so it would form until it had pushed the Fermi level back."]}, "run_times": {"this_property": ["Our DFT code, r²SCAN single point, 2 runs (5 atoms): 9 s (64 k-points) and 10 s (338 k-points) on 4 vCPUs.", "Our DFT code, r²SCAN single point with band energies, 4 runs (5 atoms): from 8 s (144 k-points, bands at 14 k-points) to 15 s (144 k-points, bands at 88 k-points) on 4 vCPUs, summing to 39 s.", "Our DFT code, HSE06 single point with band energies (5 atoms, 100 k-points, bands at 9 k-points): 97 s on 16 vCPUs (AMD EPYC).", "Our DFT code, r²SCAN DFPT permittivity and Born charges with their ground state (5 atoms, 50 k-points): 2.5 min on 4 vCPUs (AMD EPYC).", "Our DFT code, r²SCAN DFPT Γ-point phonons with their ground state (5 atoms, 50 k-points): 6.8 min on 4 vCPUs (Intel Xeon 6975P-C).", "pydefect, finite-size charge corrections, 5 runs: 2 to 3 s each on 4 vCPUs (Intel Xeon), summing to 13 s.", "Its runs, timed or not, include those on the perfect crystal, and any on an element, but not those behind its hull of competing phases."]}}